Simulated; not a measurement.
{"title": "The resistivity that dilute H adds to RhSi", "method": "Plane-wave PAW DFT in our DFT code, at 570 eV with a Fermi–Dirac smearing of 0.1 eV. In a small cell of 64 sites, r²SCAN relaxed each defect from one or more shaken starts with no symmetry, and the lowest end was searched for lower electronic and magnetic states in each functional but LAK, which is run without spin, and only where r²SCAN finds no moment. A moment that gains under 0.01 eV is dropped. That form, and up to two within 0.2 eV of it, were then relaxed with their symmetry held in a large cell of 192 sites at the crystal's own lattice, which chose between them. The resistivity is that of a lone defect in the infinite metal, to all orders in the large cell's self-consistent potential (on 3×3×3 k-points), and is averaged over its equivalent sites and orientations. One at.% is one defect for each 100 of the crystal's atoms. PBEsol, RPBE and LAK take the same structure, scaled to their own volume of the crystal. It's the cold, dilute limit, with no phonons, clusters or Kondo effect, and with no spin–orbit coupling unless that is named.", "our tests": "In our r²SCAN tests on about ten symmetric defects in six good metals, a denser mesh or a smearing of 0.04 eV changed the resistivity by at most 2%, and a cell of half the size by at most 4% (or 5% for one very weak scatterer). On 28 impurities' places, about twice as many fresh starts of the same kinds found nothing lower by more than about 0.01 eV, but other kinds of start often did. The functionals' spread is no bound on the error. Every guest between the sites also had a separate search, which began with it in a host atom's place. That found a lower form for about one in twelve, all in compounds, and their records give that form or tell of it. About half of all the guests between the sites also had a wider search in VASP, which led to a form lower than ours for about 4% of them, so some of the rest probably have one too. Where H, B, C, N, O, F, P, S, Cl or Ar stands for a host atom, it was also searched from farther off that site. That found a lower form or pair at about one site in five, as their records say. Other guests had that search only in a few roomy hosts. About 600 of the searched sites also had a wider search in VASP, which led to a still lower form or pair at about 4% of them, so some of the rest probably have one too.", "lab check": "This method passed its lab check on elemental metals. The main method differed from the measured residual resistivities of 67 solutes and vacancies, in 12 elemental metals, by 30% on average, where our limit for passing is 35%. The 6 vacancies were off by a factor of 1.6 on average (5 too high), and the 12 solutes in cobalt by a factor of 1.6 on average (11 too low). The worst was a magnetic solute, too low by a factor of 4.9 in r²SCAN, but within a quarter in three other functionals. The main method differed from 6 less certain values, among them Ru's only two, by a factor of 2.3 on average. We found no measurement for Rh, Ir or a compound.", "host": {"formula": "RhSi", "structure": "MnP type", "space group": "Pnma (62)", "a, b and c in r²SCAN, Å": [5.545, 3.095, 6.372]}, "defects": [{"defect": "H between the sites", "the added resistivity in the dilute limit, in µΩ·cm per at.%, as a mean over directions": {"r²SCAN": 27.2, "PBEsol": 26.7, "RPBE": 27.4, "LAK": 28.6}, "the methods' range, as % of their mean": 7, "that resistivity along each axis, in r²SCAN": {"a": 55.6, "b": 8.11, "c": 17.7}, "that resistivity from the small cell, in r²SCAN": {"relaxed": 24.5}, "the relaxed defect, in r²SCAN": {"nearest atoms' distances from it, Å (and those of their sites in the perfect crystal)": ["1 Rh at 1.79 (1.81)", "2 Rh at 1.83 (1.80)"], "largest move of a host atom, Å": 0.08, "swelling of the crystal at a fixed number of sites, Å³, from the stress": 2.9, "Bader charge, e": -0.1, "host atoms' median Bader charges, e": {"Si": 0.81, "Rh": -0.81}}, "search": {"starts": 7, "of which ended in this form": 5, "next lowest ends, in r²SCAN": [{"eV higher, in the small cell": 0.3, "nearest atoms": {"Rh": 2, "Si": 2}, "shortest distance, Å": 1.71}, {"eV higher, in the small cell": 0.49, "nearest atoms": {"Rh": 2, "Si": 2}, "shortest distance, Å": 1.7}]}, "doubts": ["Some of these results are doubtful; see the notes after them."], "notes_on_the_results": {"doubts": ["Defects add very much in this crystal, as they do in semimetals. The value is only the slope at vanishing concentration, with the pure, cold crystal's Fermi level. A whole at.% would shift and blur the bands, and may add far less, as it may at room temperature.", "In r²SCAN, PBEsol, RPBE and LAK the program warns that the defect's disturbance fills the supercell."]}}, {"defect": "H bound to a vacancy on the Si site", "the added resistivity in the dilute limit, in µΩ·cm per at.%, as a mean over directions": {"r²SCAN": 198.0, "PBEsol": 191.0, "RPBE": 204.0, "LAK": 210.0}, "the methods' range, as % of their mean": 9, "that resistivity along each axis, in r²SCAN": {"a": 431.0, "b": 38.7, "c": 122.0}, "that resistivity from the small cell, in r²SCAN": {"relaxed": 197.0, "with the host's atoms left on their sites": 186.0}, "the relaxed defect, in r²SCAN": {"nearest atoms' distances from it, Å (and those of their sites in the perfect crystal)": ["1 Rh at 1.79 (1.78)", "2 Rh at 1.94 (1.93)"], "largest move of a host atom, Å": 0.13, "distance from the site's middle, Å": 1.09, "swelling of the crystal at a fixed number of sites, Å³, from the stress": -4.0, "Bader charge, e": -0.19, "host atoms' median Bader charges, e": {"Si": 0.8, "Rh": -0.8}}, "search": {"starts": 7, "of which ended in this form": 3, "next lowest ends, in r²SCAN": [{"eV higher, in the small cell": 0.22, "nearest atoms": {"Rh": 2}, "shortest distance, Å": 1.75}, {"eV higher, in the small cell": 0.28, "nearest atoms": {"Rh": 2}, "shortest distance, Å": 1.81}, {"eV higher, in the small cell": 2.74, "nearest atoms": {"Rh": 3}, "shortest distance, Å": 1.66}]}, "doubts": ["Some of these results are doubtful; see the notes after them."], "notes_on_the_results": {"doubts": ["Defects add very much in this crystal, as they do in semimetals. The value is only the slope at vanishing concentration, with the pure, cold crystal's Fermi level. A whole at.% would shift and blur the bands, and may add far less, as it may at room temperature.", "In r²SCAN, PBEsol, RPBE and LAK the program warns that the defect's disturbance fills the supercell."]}}, {"defect": "H bound to a vacancy on the Rh site", "the added resistivity in the dilute limit, in µΩ·cm per at.%, as a mean over directions": {"r²SCAN": 152.0, "PBEsol": 152.0, "RPBE": 157.0, "LAK": 156.0}, "the methods' range, as % of their mean": 3, "that resistivity along each axis, in r²SCAN": {"a": 320.0, "b": 36.3, "c": 97.9}, "that resistivity from the small cell, in r²SCAN": {"relaxed": 135.0, "with the host's atoms left on their sites": 124.0}, "the relaxed defect, in r²SCAN": {"nearest atoms' distances from it, Å (and those of their sites in the perfect crystal)": ["1 Rh at 1.67 (1.80)", "1 Si at 1.74 (1.46)"], "largest move of a host atom, Å": 0.29, "distance from the site's middle, Å": 1.27, "swelling of the crystal at a fixed number of sites, Å³, from the stress": -0.2, "Bader charge, e": -0.39, "host atoms' median Bader charges, e": {"Si": 0.8, "Rh": -0.81}}, "search": {"starts": 7, "of which ended in this form": 2, "next lowest ends, in r²SCAN": [{"eV higher, in the large cell": 0.14, "nearest atoms": {"Rh": 2, "Si": 1}, "shortest distance, Å": 1.76}, {"eV higher, in the large cell": 0.18, "nearest atoms": {"Si": 3}, "shortest distance, Å": 1.63}, {"eV higher, in the small cell": 0.24, "nearest atoms": {"Si": 1, "Rh": 1}, "shortest distance, Å": 1.66}]}, "doubts": ["Some of these results are doubtful; see the notes after them."], "notes_on_the_results": {"doubts": ["Defects add very much in this crystal, as they do in semimetals. The value is only the slope at vanishing concentration, with the pure, cold crystal's Fermi level. A whole at.% would shift and blur the bands, and may add far less, as it may at room temperature."]}}], "where it sits": {"about": "Each place's energy over the lowest one's, in eV, with any host atom that it replaces returned to the crystal. Vibrations are left out, and this doesn't say how much dissolves. The energies depend on the host's chemical potentials, and are given at the two outer bounds, where one of its own point defects costs nothing. A compound that forms a second phase first can stop an eV or more short of either. A functional is left out if those defects lack it, or if in it they would form by themselves. A place that is lowest at both bounds is lowest at any composition, and otherwise these don't settle it.", "at the bound that is rich in Rh": {"between the sites": {"r²SCAN": 0.6, "PBEsol": 0.39, "RPBE": 0.53}, "bound to a vacancy on the Si site": {"r²SCAN": 0.0, "PBEsol": 0.0, "RPBE": 0.0}, "bound to a vacancy on the Rh site": {"r²SCAN": 3.84, "PBEsol": 3.75, "RPBE": 3.53}}, "at the bound that is rich in Si": {"between the sites": {"r²SCAN": 0.0, "PBEsol": 0.0, "RPBE": 0.0}, "bound to a vacancy on the Si site": {"r²SCAN": 2.5, "PBEsol": 2.63, "RPBE": 2.31}, "bound to a vacancy on the Rh site": {"r²SCAN": 0.13, "PBEsol": 0.35, "RPBE": 0.16}}, "halfway between those": {"between the sites": {"r²SCAN": 0.0, "PBEsol": 0.0, "RPBE": 0.0}, "bound to a vacancy on the Si site": {"r²SCAN": 0.95, "PBEsol": 1.12, "RPBE": 0.89}, "bound to a vacancy on the Rh site": {"r²SCAN": 1.68, "PBEsol": 1.85, "RPBE": 1.58}}}, "series": ["The resistivity of H between the sites in conductors for wiring (those whose own defects typically add over 60 µΩ·cm per at.%)", "The resistivity of foreign atoms between the sites of RhSi", "The resistivity of H in place of an atom in conductors for wiring (those whose own defects typically add over 60 µΩ·cm per at.%)", "The resistivity of foreign atoms on the Si site of RhSi", "The resistivity of foreign atoms on the Rh site of RhSi"], "structures, in r²SCAN": {"crystal": {"primitive vectors, Å": [[0.0, -3.0947, 0.0], [-5.545, 0.0, 0.0], [0.0, 0.0, -6.3721]], "atoms, Å": ["Si -1.7534 -2.3211 -0.3642", "Si -3.7915 -0.7737 -6.008", "Si -4.5259 -2.3211 -2.8219", "Si -1.0191 -0.7737 -3.5502", "Rh -2.7604 -2.3211 -4.4763", "Rh -2.7846 -0.7737 -1.8959", "Rh -5.5329 -2.3211 -5.0819", "Rh -0.0121 -0.7737 -1.2902"], "supercell, in primitive vectors": [[-3, 2, 0], [-3, -2, 0], [3, 0, 2]]}, "H between the sites": {"place in the crystal, Å": [-3.19, -0.774, -3.656], "nearest atoms, from there": ["H 0 0 0", "Rh 0.417 0 1.744", "Rh 0.42 1.58 -0.82", "Rh 0.42 -1.58 -0.82", "Si 2.254 0 0.106", "Si -1.374 1.611 0.856", "Si -1.374 -1.611 0.856", "Si -0.608 0 -2.365", "Rh -2.34 1.566 -1.422", "Rh -2.34 -1.566 -1.422", "Rh -2.345 0 2.35", "Si -3.355 0 0.097", "Rh 0.403 -3.117 1.756", "Rh 0.403 3.117 1.756", "Si 1.434 1.553 -3.086", "Si 1.434 -1.553 -3.086", "Si 2.171 -3.12 0.106", "Si 2.171 3.12 0.106", "Rh 3.192 1.568 -1.422", "Rh 3.192 -1.568 -1.422", "Si 1.439 1.562 3.283", "Si 1.439 -1.562 3.283", "Si -0.605 -3.123 -2.351", "Si -0.605 3.123 -2.351", "Rh 3.178 0 2.364", "Si -0.598 0 4.02"]}, "H bound to a vacancy on the Si site": {"place in the crystal, Å": [-1.753, -2.321, -0.364], "nearest atoms, from there": ["H 1.087 0 0.014", "Rh -1.089 -1.509 -1.575", "Rh -1.089 1.509 -1.575", "Rh 1.801 0 1.655", "Rh 1.735 -1.558 -0.949", "Rh 1.735 1.558 -0.949", "Si -2.005 1.436 0.668", "Si -2.005 -1.436 0.668", "Rh -1.04 0 2.335", "Si -0.006 -2.982 -0.01", "Si -0.006 2.982 -0.01", "Si 0.724 -1.521 -3.176", "Si 0.724 1.521 -3.176", "Si 0.73 1.503 3.197", "Si 0.73 -1.503 3.197", "Si 2.773 0 -2.461", "Si -2.781 0 -2.48", "Rh -1.003 2.984 2.245", "Rh -1.003 -2.984 2.245", "Rh 1.766 -3.045 1.652", "Rh 1.766 3.045 1.652", "Si 3.513 -1.539 0.716", "Si 3.513 1.539 0.716", "Rh -3.799 0 1.664", "Rh -3.836 1.527 -0.929", "Rh -3.836 -1.527 -0.929", "Rh -1.008 0 -4.131"]}, "H bound to a vacancy on the Rh site": {"place in the crystal, Å": [-2.76, -2.321, -4.476], "nearest atoms, from there": ["H 0.987 0 -0.798", "Si -1.686 0 1.591", "Si -1.045 -1.562 -1.496", "Si -1.045 1.562 -1.496", "Si 1.731 -1.606 0.917", "Si 1.731 1.606 0.917", "Rh 2.64 0 -0.595", "Rh -2.662 0 -0.648", "Si 1.116 0 -2.532", "Rh -0.02 -1.537 2.531", "Rh -0.02 1.537 2.531", "Rh 0.003 -3.135 -0.005", "Rh 0.003 3.135 -0.005", "Si -1.755 -3.076 1.65", "Si -1.755 3.076 1.65", "Si 1.01 3.14 -2.238", "Si 1.01 -3.14 -2.238", "Si 3.736 0 1.666", "Rh -0.017 1.623 -3.759", "Rh -0.017 -1.623 -3.759", "Si -3.779 1.534 0.92", "Si -3.779 -1.534 0.92", "Rh -2.768 -3.1 -0.602", "Rh -2.768 3.1 -0.602", "Si 1.006 0 4.094", "Rh 2.773 3.143 -0.608", "Rh 2.773 -3.143 -0.608"]}}, "run_times": ["r²SCAN relaxation of the perfect crystal in our DFT code (8 atoms): 25 s on 8 vCPUs (AMD EPYC).", "r²SCAN relaxations from several starts, without symmetry, in our DFT code, 3 runs (64 to 65 atoms): 1,404 to 2,903 s each on 16 vCPUs (Intel Xeon, Intel Xeon 6975P-C).", "r²SCAN search for lower electronic states in our DFT code, 3 runs (64 to 65 atoms): 588 to 1,182 s each on 16 vCPUs (Intel Xeon 6975P-C, Intel Xeon Platinum 8488C).", "PBEsol stresses of the perfect crystal, for its volume, in our DFT code (8 atoms): 35 s on 8 vCPUs (AMD EPYC).", "PBEsol search for lower electronic states in our DFT code, 3 runs (64 to 65 atoms): 240 to 559 s each on 16 vCPUs (Intel Xeon 6975P-C, Intel Xeon Platinum 8259CL, Intel Xeon Platinum 8488C).", "RPBE stresses of the perfect crystal, for its volume, in our DFT code (8 atoms): 33 s on 8 vCPUs (AMD EPYC).", "RPBE search for lower electronic states in our DFT code, 3 runs (64 to 65 atoms): 139 to 284 s each on 16 vCPUs (AMD EPYC, Intel Xeon 6975P-C).", "r²SCAN relaxation in our DFT code, 5 runs (192 to 193 atoms): 500 to 2,819 s each on 16 vCPUs (Intel Xeon, Intel Xeon 6975P-C).", "r²SCAN residual resistivity in our DFT code, 8 runs (64 to 193 atoms): 153 to 960 s each on 16 vCPUs (AMD EPYC, AMD EPYC 9755, Intel Xeon, Intel Xeon 6975P-C).", "PBEsol residual resistivity in our DFT code, 3 runs (192 to 193 atoms): 722 to 1,268 s each on 16 vCPUs (AMD EPYC, Intel Xeon Platinum 8375C, Intel Xeon Platinum 8488C).", "RPBE residual resistivity in our DFT code, 3 runs (192 to 193 atoms): 573 to 1,132 s each on 16 vCPUs (AMD EPYC 9755, Intel Xeon, Intel Xeon 6975P-C).", "LAK stresses of the perfect crystal, for its volume, in our DFT code (8 atoms): 53 s on 8 vCPUs (AMD EPYC).", "LAK residual resistivity in our DFT code, 3 runs (192 to 193 atoms): 824 to 1,598 s each on 16 vCPUs (Intel Xeon, Intel Xeon 6975P-C).", "r²SCAN single point on the perfect supercell in our DFT code, 2 runs (64 to 192 atoms): 18 to 45 s each on 16 vCPUs (AMD EPYC).", "PBEsol single point on the perfect supercell in our DFT code (192 atoms): 60 s on 16 vCPUs (Intel Xeon).", "RPBE single point on the perfect supercell in our DFT code (192 atoms): 29 s on 16 vCPUs (AMD EPYC).", "r²SCAN stresses of the perfect crystal, for its volume, in our DFT code (8 atoms): 57 s on 8 vCPUs (AMD EPYC)."]}